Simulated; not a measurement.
{"step": "Mo(OH)* → Mo* + OH*", "face": "Mo(110)", "about": "Part of a network of reactions for the thermal atomic layer deposition of Mo on itself. The slab was cut from the crystal at rev-vdW-DF2's lattice (a = 3.149 Å), and is 6.7 Å thick, with its lowest 50% of atoms held. In rev-vdW-DF2's tests of this slab with Cl, CO and an adatom, a finer k-mesh than the energies' moved an energy of adsorption by up to 0.03 eV (1.5%), a wider cell (where the site was the same) by 0.02 eV (0.8%), and more held layers by 0.02 eV (0.9%), where the percentages are of those energies' mean size. ", "method": "Plane-wave PAW DFT in our DFT code. rev-vdW-DF2 made the structures and vibrations, from starts that learned potentials proposed, and r²SCAN+rVV10, optB88-vdW and RPBE are single points on those structures. optB88-vdW is close kin to rev-vdW-DF2, so their agreement shows little, and RPBE has no dispersion, so it binds large fragments too weakly. A star marks what is adsorbed. Each fragment is alone in its cell on a clean face, where a film that grows is crowded and rough. Energies are electronic, with no zero-point energy unless they say so. The slab is Mo64, with its lowest 32 atoms held, in a cell of 1.12 nm² by 22.5 Å, with a dipole correction. Its k-mesh is 2×2 shifted for structures and 3×3 for energies, which are extrapolated from a Gaussian smearing of 0.2 eV. Each energy had a search for lower electronic states. rev-vdW-DF2's also tested for a magnet, and the other methods have spin only where it found one. Wavenumbers are with the slab held still, so by the reduced mass the stretch of a bond to one of its atoms is too low, by up to about half where that atom is much the lighter. Reactants and products are each at their lowest found, and apart, from runs that aren't among those timed here. Atoms count as bonded within 1.22 times the sum of their covalent radii plus 0.1 Å, and hollows of different stacking aren't told apart.", "search": "The learned potential PET-MAD began 18 scans and 40 guesses with the bonds half made, and refined the lowest, which it also tried at 24 other places. Another learned potential climbed from 32 copies of the lowest tops. DFT tried 3 of the lowest paths, and a lower one may exist. Moves between sites and conformers are taken to be faster than the step. One calculator jumped between all these structures, which is the likely cause of any warning on its trajectory's energy.", "known_errors": ["Against 15 barriers of small molecules on Ru, Rh, Ir and NiAl, derived from measurements (three are those of functionals that match molecular beams, one of them RPBE), the mean absolute error was 0.41 eV (46% of the mean size) in rev-vdW-DF2, 0.50 (55%) in r²SCAN+rVV10, 0.35 (39%) in optB88-vdW and 0.16 (18%) in RPBE. On average rev-vdW-DF2 put the 7 from the gas 0.56 eV (77%) too low, the 5 splittings on the surface 0.29 eV (31%) too low and the 3 recombinations 0.28 eV (22%) too high. In rev-vdW-DF2, 29 differences between them of over 0.2 eV (0.87 on average) were 58% off, and 86% had the right sign. So rev-vdW-DF2 missed our pass mark (0.2 eV and 25%, with differences under 50% off and 85% right in sign). RPBE met it. Trends between faces are barely tested. No measured case had a halogen, a precursor or a large ligand, or was on Mo or a silicide.", "In all 26 whole reactions that were checked against tabulated enthalpies (of metal halides, carbonyls and RuO₄), all four methods put the way from the gaseous precursor to the film too far uphill, by a mean 1.6 to 1.9 eV a molecule (47% to 57% of the mean size). Their spread doesn't show this error, and how it's shared among the steps is unknown.", "A random 162 steps were searched again on PET-MAD alone, about three times as hard and from another seed. In rev-vdW-DF2 its top was over 0.1 eV lower (about 14% of a typical barrier) in 24, and that much higher in 11. Only 10 of the lower ones were converged saddles that lead to the products, and those were at most 0.5 eV lower.", "As a test of the program alone, VASP made r²SCAN+rVV10 single points on the same structures for 1099 steps of smaller fragments without spin. Its barriers differed from our DFT code's by a mean 0.004 eV (0.6% of their mean size), and by at most 0.03."], "outcome": "The top is a saddle that was converged on DFT's forces, with a negative curvature along its mode. DFT relaxations from its two sides gave the structures before and after it. Those could stop at 0.05 eV/Å, so either may be a shelf and no true minimum.", "top_above_the_reactants_eV": {"rev-vdW-DF2": 0.28, "r²SCAN+rVV10": 0.25, "optB88-vdW": 0.27, "RPBE": 0.31, "range": "0.06 eV, 22% of their mean size (0.03 eV without RPBE)"}, "reaction_energy_eV": {"rev-vdW-DF2": -0.37, "r²SCAN+rVV10": -0.44, "optB88-vdW": -0.37, "RPBE": -0.25, "range": "0.19 eV, 53% of their mean size (0.07 eV without RPBE)", "signs": "agree"}, "rates": {"about": "By transition-state theory, at kT/h over the highest in free energy of the top and the two sides, with no tunnelling, diffusion or count of equivalent paths. Where two fragments meet, a constant is per site, and is to be multiplied by both coverages. The adsorbate's atoms vibrate harmonically on a rigid slab, with imaginary modes and those under 50 cm⁻¹ raised to that, which understates the entropy of what is loosely bound.", "°C": [200, 300, 400], "forward": {"rev-vdW-DF2_zero_point_change_to_the_top_eV": -0.01, "rev-vdW-DF2_prefactor_over_the_top_at_300_°C_per_s": "4.8e+12", "log10_rate_constant_per_s": {"rev-vdW-DF2": [9.8, 10.3, 10.7], "r²SCAN+rVV10": [10.1, 10.5, 10.9], "optB88-vdW": [9.9, 10.4, 10.8], "RPBE": [9.5, 10.1, 10.5], "range": [0.6, 0.4, 0.4], "range_without_RPBE": [0.3, 0.2, 0.2]}}, "backward": {"rev-vdW-DF2_zero_point_change_to_the_top_eV": -0.01, "rev-vdW-DF2_prefactor_over_the_top_at_300_°C_per_s": "5.6e+12", "log10_rate_constant_per_s": {"rev-vdW-DF2": [6.0, 7.2, 8.1], "r²SCAN+rVV10": [5.5, 6.8, 7.7], "optB88-vdW": [6.1, 7.3, 8.1], "RPBE": [7.0, 8.0, 8.7], "range": [1.5, 1.2, 1.0], "range_without_RPBE": [0.6, 0.5, 0.4]}}}, "in_rev-vdW-DF2": {"apart": {"Mo(OH)*": "Mo to 4 Mo; O to 1 Mo", "Mo*": "Mo to 4 Mo", "OH*": "O to 3 Mo"}, "along_the_path": {"before": {"eV_against_the_top_on_the_structures_mesh": -0.26, "parting_Mo1–O2_Å": 2.08, "bonded": "Mo to 4 Mo; O to 1 Mo"}, "top": {"eV_against_the_top_on_the_structures_mesh": 0.0, "parting_Mo1–O2_Å": 2.42, "bonded": "Mo to 4 Mo; O to 1 Mo"}, "after": {"eV_against_the_top_on_the_structures_mesh": -0.59, "parting_Mo1–O2_Å": 3.62, "bonded": "Mo to 4 Mo; O to 3 Mo"}}, "at_the_top": {"bonds_to_the_slab_Å": {"Mo1–Mo(s)": [2.37, 2.47, 2.51, 3.25], "O2–Mo(s)": [2.14]}, "own_bonds_Å": {"Mo1–O2": 2.42, "O2–H3": 0.98}, "bader_charge_e": -0.49, "bader_charges_e": {"Mo1": 0.14, "O2": -1.17, "H3": 0.54}, "work_function_eV": {"clean": 4.84, "with_it": 4.41}, "d_band_centre_of_the_bonded_atoms_when_clean_eV": -0.21, "largest_move_of_a_slab_atom_Å": 0.12, "wavenumbers_cm-1": "152i 89 118 153 237 414 636 674 3581", "structure_Å": "Mo1 0.00 0.00 1.81; O2 -1.59 1.81 1.99; H3 -2.41 1.63 2.50; Mo(s) 2.16 -1.70 0.08; Mo(s) 1.27 0.89 0.01; Mo(s) -0.55 -1.66 0.07; Mo(s) -1.55 0.90 0.05"}}, "run_times": ["a search for a fragment's poses with the learned potential PET-MAD (67 atoms): 101 s on 16 vCPUs (AMD EPYC).", "a search for a step's saddles with the learned potential PET-MAD (67 atoms): 285 s on 16 vCPUs (AMD EPYC).", "rev-vdW-DF2 search for a saddle and its ends in our DFT code, with the learned potential PET-MAD choosing the steps (67 atoms): 553 s on 16 vCPUs (AMD EPYC).", "rev-vdW-DF2 relaxation of a slab in our DFT code (64 atoms): 29 s on 16 vCPUs (AMD EPYC).", "rev-vdW-DF2 single point on a slab in our DFT code, with a search for lower electronic states, 3 runs (64 to 67 atoms): 19 to 343 s each on 16 vCPUs (AMD EPYC).", "r²SCAN+rVV10 single point on a slab in our DFT code, with a search for lower electronic states, 2 runs (64 to 67 atoms): 114 to 123 s each on 16 vCPUs (AMD EPYC).", "optB88-vdW single point on a slab in our DFT code, with a search for lower electronic states, 2 runs (64 to 67 atoms): 37 to 42 s each on 16 vCPUs (AMD EPYC).", "RPBE single point on a slab in our DFT code, with a search for lower electronic states, 2 runs (64 to 67 atoms): 31 to 32 s each on 16 vCPUs (AMD EPYC).", "searches for saddles and their ends with a learned potential, and not DFT (67 atoms): 14 s on one shared H100.", "rev-vdW-DF2 force constants of an adsorbate by finite differences in our DFT code (67 atoms): 212 s on 16 vCPUs (AMD EPYC)."]}